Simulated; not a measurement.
{"material": "Sb(0001) on MoB₂(01−12) (rhombohedral MoB₂ structure)", "family": "metal films on borides", "design": {"metal": "Sb(0001)", "substrate": "MoB2(01-12)"}, "interface": "Sb(0001) on MoB₂(01−12) (rhombohedral MoB₂ structure)", "metal_structure": "α-arsenic", "model": "A clean film on a clean face, at 0 K. It is strained to a common cell with at least six of its atoms to a layer, and never to a smaller one or a multiple of that, even where the two lattices match, so it usually meets the face at many different sites. The work of adhesion is the work to part them, or twice the metal's surface energy if that is less. The contact angle follows from it by the Young–Dupré equation.", "method": "r²SCAN+rVV10 with PAW at 450 eV, in the DFT code. The learned potential PET-MAD searched for the face's reconstruction and the film's placing, and DFT relaxed the lowest that it found, with the ceramic's lower half held and the film's outer layers rigid. There is no dipole correction. Each material's crystal and surface energy, and an insulator's band edges, were calculated once beforehand, and aren't among this design's timed runs.", "check_against_measurements": {"summary": "The work of adhesion was compared with published wetting, mostly read at second hand (Samsonov 1973, Passerone 2006 and 2007, and others). Nearly all is of liquid drops, whose works were divided by 0.78, the median ratio of the liquids' measured tensions to the calculated surface energies. On 18 pairs, changes were 1.21 J/m² off, against 1.36 for predicting none. All 18 were calculated to wet fully, though 13 were measured at over 90°, perhaps on oxidised faces. Each value is then twice the metal's surface energy, whatever the substrate. With one disputed pair, Cu on TiB₂, the method is no better than predicting no change. The height is unchecked. Those pairs are all on TiB₂, ZrB₂ and HfB₂, so the other borides are unchecked, as are films of Sb, Bi and compounds.", "properties": {"work of adhesion": {"bar": "missed, with an error in a change of 1.21 J/m² where at most 0.45 was allowed, and 55% of signs right where 80% were needed", "least_change_taken_as_resolved": "1.3 J/m²"}}}, "work_of_adhesion_J_per_m2": 0.6, "work_to_part_J_per_m2": 1.5, "work_to_part_before_sides_relax_J_per_m2": 2.21, "work_to_part_by_PET_MAD_J_per_m2": 0.95, "given_back_as_sides_relax_J_per_m2": {"film": 0.59, "ceramic": 0.12}, "contact_angle_degrees": 0, "metal_surface_energy_J_per_m2": 0.3, "ceramic_surface_energy_mean_of_both_faces_J_per_m2": 3.27, "first_layer_above_highest_ceramic_atom_angstrom": 1.98, "first_layer_to_nearest_ceramic_atom": {"Sb–Mo": {"least_angstrom": 2.7, "mean_angstrom": 3.0, "film_atoms": 8, "film_atoms_near_the_least": 6, "near_means_within_angstrom": 0.35}, "Sb–B": {"least_angstrom": 2.38, "mean_angstrom": 2.82, "film_atoms": 8, "film_atoms_near_the_least": 4, "near_means_within_angstrom": 0.35}}, "in_the_top_angstrom_of_a_cell_of_the_bare_face": "1 Mo and 4 B", "area_angstrom2": 129.4, "film_principal_strains": [0.043, -0.0442], "angle_as_laid_between_film_shortest_in_plane_bond_and_face_shortest_repeat_degrees": 25.5, "k_mesh": [3, 2, 1], "crystals": ["MoB₂ is indexed in R-3m, with a = 3.010 Å, c = 20.848 Å, as DFT relaxed it. It started from the Materials Project's entry mp-2331, which PET-MAD relaxed first.", "Sb is indexed in R-3m, with a = 4.328 Å, c = 11.344 Å, as DFT relaxed it. It started from the Crystallography Open Database's entry 9009655, which PET-MAD relaxed first."], "structure_relaxed_by_PET_MAD": {"cell_angstrom": [[3.01, 7.163, 0.0], [-15.048, 7.163, 0.0], [0.0, 0.0, 31.424]], "elements": ["Mo", "Mo", "Mo", "Mo", "Mo", "Mo", "B", "B", "B", "B", "B", "B", "B", "B", "B", "B", "B", "B", "B", "B", "B", "B", "B", "B", "B", "B", "B", "B", "B", "B", "Mo", "Mo", "Mo", "Mo", "Mo", "Mo", "Mo", "Mo", "Mo", "Mo", "Mo", "Mo", "B", "B", "B", "B", "B", "B", "B", "B", "B", "B", "B", "B", "B", "B", "B", "B", "B", "B", "B", "B", "B", "B", "B", "B", "Mo", "Mo", "Mo", "Mo", "Mo", "Mo", "Mo", "Mo", "Mo", "Mo", "Mo", "Mo", "B", "B", "B", "B", "B", "B", "B", "B", "B", "B", "B", "B", "B", "B", "B", "B", "B", "B", "B", "B", "B", "B", "B", "B", "Mo", "Mo", "Mo", "Mo", "Mo", "Mo", "Mo", "Mo", "Mo", "Mo", "Mo", "Mo", "B", "B", "B", "B", "B", "B", "B", "B", "B", "B", "B", "B", "B", "B", "B", "B", "B", "B", "B", "B", "B", "B", "B", "B", "Mo", "Mo", "Mo", "Mo", "Mo", "Mo", "Sb", "Sb", "Sb", "Sb", "Sb", "Sb", "Sb", "Sb", "Sb", "Sb", "Sb", "Sb", "Sb", "Sb", "Sb", "Sb", "Sb", "Sb", "Sb", "Sb", "Sb", "Sb", "Sb", "Sb", "Sb", "Sb", "Sb", "Sb", "Sb", "Sb", "Sb", "Sb", "Sb", "Sb", "Sb", "Sb", "Sb", "Sb", "Sb", "Sb", "Sb", "Sb", "Sb", "Sb", "Sb", "Sb", "Sb", "Sb"], "positions_angstrom": [[-10.533, 13.498, 5.5], [-10.533, 6.334, 5.5], [-7.524, 6.334, 5.5], [-4.514, 6.334, 5.5], [1.505, 6.334, 5.5], [-1.504, 6.334, 5.5], [-12.038, 7.989, 5.688], [-9.029, 7.989, 5.688], [-6.019, 7.989, 5.688], [-3.009, 7.989, 5.688], [0.0, 0.826, 5.688], [0.0, 7.989, 5.688], [-10.533, 11.374, 6.178], [-7.523, 11.374, 6.178], [-7.523, 4.21, 6.178], [-4.514, 4.21, 6.178], [1.506, 4.21, 6.178], [-1.504, 4.21, 6.178], [-12.038, 12.111, 6.463], [-9.028, 12.111, 6.463], [-9.028, 4.948, 6.463], [-6.018, 4.948, 6.463], [0.001, 4.948, 6.463], [-3.009, 4.948, 6.463], [-10.533, 8.362, 6.361], [-7.524, 8.362, 6.361], [-4.514, 8.362, 6.361], [-1.505, 8.362, 6.361], [-13.543, 8.362, 6.361], [-1.505, 1.199, 6.361], [-12.038, 9.948, 7.095], [-9.028, 9.948, 7.095], [-6.019, 9.948, 7.095], [-3.009, 9.948, 7.095], [0.0, 2.784, 7.095], [-3.009, 2.784, 7.095], [-12.038, 14.077, 7.822], [-12.038, 6.914, 7.822], [-9.028, 6.914, 7.822], [-6.019, 6.914, 7.822], [0.0, 6.914, 7.822], [-3.009, 6.914, 7.822], [-10.533, 8.596, 8.251], [-7.524, 8.596, 8.251], [-4.514, 8.596, 8.251], [-1.505, 8.596, 8.251], [-13.543, 8.596, 8.251], [-1.505, 1.432, 8.251], [-12.038, 11.944, 8.394], [-9.028, 11.944, 8.394], [-9.028, 4.78, 8.394], [-6.019, 4.78, 8.394], [0.0, 4.78, 8.394], [-3.009, 4.78, 8.394], [-10.533, 12.741, 9.05], [-10.533, 5.577, 9.05], [-7.524, 5.577, 9.05], [-4.514, 5.577, 9.05], [1.505, 5.577, 9.05], [-1.505, 5.577, 9.05], [-12.038, 8.854, 9.107], [-9.029, 8.854, 9.107], [-6.019, 8.854, 9.107], [-3.009, 8.854, 9.107], [0.0, 1.691, 9.107], [-3.009, 1.691, 9.107], [-10.534, 10.588, 9.582], [-7.524, 10.588, 9.582], [-4.514, 10.588, 9.582], [-4.514, 3.424, 9.582], [-13.543, 10.588, 9.582], [-1.505, 3.424, 9.582], [-10.528, 7.56, 10.391], [-7.526, 7.559, 10.385], [-4.513, 7.556, 10.381], [-1.506, 7.553, 10.384], [-13.54, 7.558, 10.393], [1.506, 7.554, 10.387], [-12.035, 9.273, 10.84], [-9.026, 9.272, 10.844], [-6.021, 9.261, 10.833], [-3.014, 9.268, 10.836], [0.003, 2.106, 10.834], [-3.013, 2.094, 10.828], [-10.53, 12.556, 10.909], [-10.533, 5.386, 10.895], [-7.521, 5.386, 10.886], [-4.518, 5.386, 10.883], [1.507, 5.388, 10.908], [-1.501, 5.382, 10.885], [-12.031, 13.377, 11.585], [-12.034, 6.217, 11.59], [-9.024, 6.194, 11.519], [-6.019, 6.215, 11.574], [-0.006, 6.204, 11.577], [-3.011, 6.194, 11.513], [-10.526, 9.536, 11.693], [-7.522, 9.528, 11.698], [-4.515, 9.524, 11.689], [-4.521, 2.36, 11.68], [-13.54, 9.532, 11.694], [-1.506, 2.36, 11.678], [-12.027, 11.228, 12.117], [-9.021, 11.227, 12.124], [-6.012, 11.208, 12.108], [-6.022, 4.066, 12.115], [-0.009, 4.055, 12.113], [-3.009, 4.045, 12.085], [-12.029, 8.198, 12.882], [-9.017, 8.181, 12.935], [-6.019, 8.183, 12.872], [-3.01, 8.163, 12.896], [-0.007, 1.025, 12.874], [-0.004, 8.177, 12.866], [-10.53, 9.831, 13.514], [-7.508, 9.841, 13.526], [-4.517, 9.806, 13.507], [-4.523, 2.639, 13.504], [-13.549, 9.804, 13.531], [-1.512, 2.627, 13.496], [-12.012, 13.196, 13.494], [-12.035, 6.038, 13.488], [-9.007, 5.958, 13.296], [-6.019, 6.039, 13.472], [-0.044, 6.012, 13.485], [-3.013, 5.959, 13.295], [-13.527, 6.821, 14.037], [-10.508, 6.768, 13.892], [-7.535, 6.774, 13.923], [-4.492, 6.766, 13.912], [1.495, 6.739, 13.819], [-1.544, 6.762, 13.942], [-12.043, 10.181, 14.199], [-9.013, 10.206, 14.195], [-6.0, 10.091, 14.31], [-6.025, 2.994, 14.17], [-0.016, 3.004, 14.184], [-3.026, 2.964, 14.18], [-10.523, 11.809, 14.565], [-7.461, 11.865, 14.568], [-7.519, 4.667, 14.53], [-4.508, 4.666, 14.522], [1.485, 4.652, 14.563], [-1.573, 4.621, 14.547], [-13.994, 12.828, 17.042], [-10.475, 14.753, 16.343], [-17.991, 13.966, 15.881], [-14.006, 17.509, 17.003], [-20.97, 16.342, 16.699], [-17.867, 19.068, 16.977], [-25.382, 17.915, 17.086], [-21.102, 21.22, 15.836], [-11.39, 17.321, 18.147], [-11.451, 13.04, 18.468], [-15.336, 19.484, 18.555], [-15.572, 15.206, 18.043], [-19.096, 21.28, 18.362], [-18.629, 16.711, 18.41], [-23.107, 22.385, 17.893], [-22.614, 18.578, 17.409], [-12.6, 15.321, 20.632], [-12.223, 10.844, 20.632], [-16.362, 17.112, 20.632], [-15.985, 12.634, 20.632], [-20.124, 18.902, 20.632], [-19.747, 14.425, 20.632], [-23.886, 20.693, 20.632], [-23.509, 16.216, 20.632], [-13.603, 12.933, 22.142], [-10.217, 15.619, 22.142], [-17.365, 14.724, 22.142], [-13.979, 17.41, 22.142], [-21.127, 16.515, 22.142], [-17.741, 19.201, 22.142], [-24.889, 18.306, 22.142], [-21.503, 20.992, 22.142], [-11.596, 17.709, 24.413], [-11.22, 13.232, 24.413], [-15.358, 19.499, 24.413], [-14.982, 15.022, 24.413], [-19.12, 21.29, 24.413], [-18.744, 16.813, 24.413], [-22.882, 23.081, 24.413], [-22.506, 18.604, 24.413], [-12.6, 15.321, 25.924], [-12.223, 10.844, 25.924], [-16.362, 17.112, 25.924], [-15.985, 12.634, 25.924], [-20.124, 18.902, 25.924], [-19.747, 14.425, 25.924], [-23.886, 20.693, 25.924], [-23.509, 16.216, 25.924]]}, "structure_relaxed_by_DFT": {"cell_angstrom": [[3.01, 7.163, 0.0], [-15.048, 7.163, 0.0], [0.0, 0.0, 31.424]], "elements": ["Mo", "Mo", "Mo", "Mo", "Mo", "Mo", "B", "B", "B", "B", "B", "B", "B", "B", "B", "B", "B", "B", "B", "B", "B", "B", "B", "B", "B", "B", "B", "B", "B", "B", "Mo", "Mo", "Mo", "Mo", "Mo", "Mo", "Mo", "Mo", "Mo", "Mo", "Mo", "Mo", "B", "B", "B", "B", "B", "B", "B", "B", "B", "B", "B", "B", "B", "B", "B", "B", "B", "B", "B", "B", "B", "B", "B", "B", "Mo", "Mo", "Mo", "Mo", "Mo", "Mo", "Mo", "Mo", "Mo", "Mo", "Mo", "Mo", "B", "B", "B", "B", "B", "B", "B", "B", "B", "B", "B", "B", "B", "B", "B", "B", "B", "B", "B", "B", "B", "B", "B", "B", "Mo", "Mo", "Mo", "Mo", "Mo", "Mo", "Mo", "Mo", "Mo", "Mo", "Mo", "Mo", "B", "B", "B", "B", "B", "B", "B", "B", "B", "B", "B", "B", "B", "B", "B", "B", "B", "B", "B", "B", "B", "B", "B", "B", "Mo", "Mo", "Mo", "Mo", "Mo", "Mo", "Sb", "Sb", "Sb", "Sb", "Sb", "Sb", "Sb", "Sb", "Sb", "Sb", "Sb", "Sb", "Sb", "Sb", "Sb", "Sb", "Sb", "Sb", "Sb", "Sb", "Sb", "Sb", "Sb", "Sb", "Sb", "Sb", "Sb", "Sb", "Sb", "Sb", "Sb", "Sb", "Sb", "Sb", "Sb", "Sb", "Sb", "Sb", "Sb", "Sb", "Sb", "Sb", "Sb", "Sb", "Sb", "Sb", "Sb", "Sb"], "positions_angstrom": [[-10.533, 13.498, 5.5], [-10.533, 6.334, 5.5], [-7.524, 6.334, 5.5], [-4.514, 6.334, 5.5], [1.505, 6.334, 5.5], [-1.504, 6.334, 5.5], [-12.038, 7.989, 5.688], [-9.029, 7.989, 5.688], [-6.019, 7.989, 5.688], [-3.009, 7.989, 5.688], [0.0, 0.826, 5.688], [0.0, 7.989, 5.688], [-10.533, 11.374, 6.178], [-7.523, 11.374, 6.178], [-7.523, 4.21, 6.178], [-4.514, 4.21, 6.178], [1.506, 4.21, 6.178], [-1.504, 4.21, 6.178], [-12.038, 12.111, 6.463], [-9.028, 12.111, 6.463], [-9.028, 4.948, 6.463], [-6.018, 4.948, 6.463], [0.001, 4.948, 6.463], [-3.009, 4.948, 6.463], [-10.533, 8.362, 6.361], [-7.524, 8.362, 6.361], [-4.514, 8.362, 6.361], [-1.505, 8.362, 6.361], [-13.543, 8.362, 6.361], [-1.505, 1.199, 6.361], [-12.038, 9.948, 7.095], [-9.028, 9.948, 7.095], [-6.019, 9.948, 7.095], [-3.009, 9.948, 7.095], [0.0, 2.784, 7.095], [-3.009, 2.784, 7.095], [-12.038, 14.077, 7.822], [-12.038, 6.914, 7.822], [-9.028, 6.914, 7.822], [-6.019, 6.914, 7.822], [0.0, 6.914, 7.822], [-3.009, 6.914, 7.822], [-10.533, 8.596, 8.251], [-7.524, 8.596, 8.251], [-4.514, 8.596, 8.251], [-1.505, 8.596, 8.251], [-13.543, 8.596, 8.251], [-1.505, 1.432, 8.251], [-12.038, 11.944, 8.394], [-9.028, 11.944, 8.394], [-9.028, 4.78, 8.394], [-6.019, 4.78, 8.394], [0.0, 4.78, 8.394], [-3.009, 4.78, 8.394], [-10.533, 12.741, 9.05], [-10.533, 5.577, 9.05], [-7.524, 5.577, 9.05], [-4.514, 5.577, 9.05], [1.505, 5.577, 9.05], [-1.505, 5.577, 9.05], [-12.038, 8.854, 9.107], [-9.029, 8.854, 9.107], [-6.019, 8.854, 9.107], [-3.009, 8.854, 9.107], [0.0, 1.691, 9.107], [-3.009, 1.691, 9.107], [-10.534, 10.588, 9.582], [-7.524, 10.588, 9.582], [-4.514, 10.588, 9.582], [-4.514, 3.424, 9.582], [-13.543, 10.588, 9.582], [-1.505, 3.424, 9.582], [-10.526, 7.552, 10.398], [-7.523, 7.552, 10.396], [-4.51, 7.548, 10.393], [-1.507, 7.548, 10.393], [-13.54, 7.546, 10.394], [1.508, 7.547, 10.392], [-12.034, 9.268, 10.827], [-9.025, 9.276, 10.829], [-6.018, 9.261, 10.818], [-3.01, 9.272, 10.827], [0.003, 2.106, 10.825], [-3.012, 2.095, 10.82], [-10.529, 12.555, 10.897], [-10.535, 5.385, 10.883], [-7.514, 5.382, 10.881], [-4.518, 5.383, 10.879], [1.508, 5.388, 10.896], [-1.5, 5.381, 10.88], [-12.033, 13.355, 11.567], [-12.033, 6.198, 11.577], [-9.024, 6.169, 11.517], [-6.015, 6.19, 11.566], [-0.004, 6.187, 11.564], [-3.01, 6.174, 11.523], [-10.524, 9.536, 11.688], [-7.521, 9.533, 11.691], [-4.513, 9.531, 11.685], [-4.518, 2.365, 11.684], [-13.539, 9.538, 11.685], [-1.505, 2.369, 11.676], [-12.028, 11.215, 12.114], [-9.019, 11.214, 12.132], [-6.011, 11.205, 12.104], [-6.017, 4.049, 12.123], [-0.008, 4.047, 12.121], [-3.008, 4.033, 12.094], [-12.03, 8.205, 12.854], [-9.022, 8.184, 12.913], [-6.015, 8.19, 12.841], [-3.008, 8.17, 12.885], [-0.002, 1.031, 12.852], [-0.002, 8.19, 12.856], [-10.53, 9.806, 13.526], [-7.506, 9.843, 13.516], [-4.519, 9.811, 13.511], [-4.516, 2.629, 13.54], [-13.542, 9.815, 13.52], [-1.505, 2.617, 13.506], [-12.019, 13.176, 13.451], [-12.026, 6.015, 13.459], [-9.004, 5.939, 13.298], [-6.016, 6.023, 13.448], [-0.029, 6.005, 13.46], [-3.015, 5.943, 13.311], [-13.524, 6.79, 13.962], [-10.504, 6.751, 13.854], [-7.526, 6.763, 13.884], [-4.499, 6.759, 13.871], [1.496, 6.735, 13.778], [-1.531, 6.744, 13.888], [-12.036, 10.169, 14.22], [-9.016, 10.201, 14.19], [-6.004, 10.078, 14.331], [-6.024, 3.006, 14.171], [-0.008, 3.0, 14.198], [-3.017, 2.98, 14.204], [-10.524, 11.812, 14.528], [-7.471, 11.859, 14.573], [-7.512, 4.67, 14.526], [-4.521, 4.668, 14.518], [1.494, 4.647, 14.509], [-1.552, 4.613, 14.54], [-14.08, 12.805, 16.961], [-10.6, 14.81, 16.181], [-17.967, 14.042, 15.854], [-14.034, 17.464, 16.943], [-21.165, 16.449, 16.664], [-17.98, 19.119, 16.962], [-25.421, 17.969, 17.048], [-21.066, 21.236, 15.798], [-11.475, 17.363, 18.234], [-11.55, 13.093, 18.338], [-15.398, 19.458, 18.447], [-15.634, 15.172, 17.834], [-19.211, 21.337, 18.333], [-18.804, 16.732, 18.299], [-23.23, 22.457, 17.756], [-22.715, 18.715, 17.485], [-12.675, 15.356, 20.475], [-12.299, 10.879, 20.475], [-16.437, 17.147, 20.475], [-16.061, 12.67, 20.475], [-20.199, 18.938, 20.475], [-19.823, 14.461, 20.475], [-23.961, 20.729, 20.475], [-23.585, 16.252, 20.475], [-13.678, 12.968, 21.986], [-10.292, 15.655, 21.986], [-17.44, 14.759, 21.986], [-14.054, 17.446, 21.986], [-21.202, 16.55, 21.986], [-17.816, 19.236, 21.986], [-24.964, 18.341, 21.986], [-21.578, 21.027, 21.986], [-11.672, 17.744, 24.257], [-11.296, 13.267, 24.257], [-15.434, 19.535, 24.257], [-15.058, 15.058, 24.257], [-19.196, 21.326, 24.257], [-18.82, 16.848, 24.257], [-22.958, 23.116, 24.257], [-22.582, 18.639, 24.257], [-12.675, 15.356, 25.767], [-12.299, 10.879, 25.767], [-16.437, 17.147, 25.767], [-16.061, 12.67, 25.767], [-20.199, 18.938, 25.767], [-19.823, 14.461, 25.767], [-23.961, 20.729, 25.767], [-23.585, 16.252, 25.767]]}, "work_of_adhesion_is_capped": "The calculated work to part is larger than the metal's own work of cohesion, so the work of adhesion is the latter. The work to part is the interface's, and a margin of under about 0.1 J/m² doesn't settle which would break first.", "run_times": ["search of a film's placings with PET-MAD (192 atoms): 228 s on 16 vCPUs (AMD EPYC).", "r²SCAN+rVV10 relaxation of a slab, 5 runs (48 to 192 atoms): 50 to 785 s each on 16 vCPUs (AMD EPYC, Intel Xeon)."]}